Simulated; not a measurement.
{"formula": "KIn2TaCl8", "space_group": "P-1", "property": "band gap", "method": {"name": "HSE06, without phonons or spin–orbit coupling, but for the values that name the coupling", "program": "dft", "known_error": "We have no test on such crystals, and in our tests on other compounds of early transition metals HSE06 was usually wider than the measured gap, mostly an edge of absorption, by 0.4 to 1.0 eV."}, "notes": ["The change that spin–orbit coupling makes to the gap is from HSE06 made self-consistent with it.", "Coordinates of k are in the reciprocal axes of the conventional cell."], "caution": "The crystal's structure or ground state is in some doubt; see the notes after the results.", "values": {"band_gap_eV": 1.39, "gap_type": "indirect", "valence_top_at": "zone-boundary point k = (0.5, 0.5, 0)", "conduction_bottom_at": "Γ", "least_direct_gap_eV": 1.6, "least_direct_gap_at": "zone-boundary point k = (0.5, 0.5, 0)", "band_gap_with_spin_orbit_eV": 1.29, "least_direct_gap_with_spin_orbit_eV": 1.54}, "structure": {"cell": {"a": 6.384, "b": 6.963, "c": 8.395, "alpha": 76.02, "beta": 80.62, "gamma": 75.72}, "sites": [["K", "1a", 0, 0, 0], ["In", "2i", 0.4308, 0.4457, 0.2627], ["Ta", "1b", 0, 0, 0.5], ["Cl", "2i", -0.0651, 0.2731, 0.2655], ["Cl", "2i", 0.0876, 0.2263, 0.6358], ["Cl", "2i", 0.3608, 0.9116, 0.3909], ["Cl", "2i", 0.4896, 0.7536, -0.0053]], "relaxed_in": "r²SCAN+rVV10", "starting_structure": "a calculated one from the Alexandria database"}, "ground_state": {"method": "r²SCAN+rVV10", "program": "dft", "energy_above_hull_meV_per_atom": 70, "band_gap_eV": 0.93, "band_gap_with_spin_orbit_eV": 0.84, "magnetic_order": "none"}, "notes_on_the_results": {"notes": ["The remaining notes are on the crystal's structure and ground state.", "The crystal's relaxation moved far from the starting structure."]}, "run_times": {"this_property": ["HSE06 single point with band energies (12 atoms, 60 k-points, bands at 8 k-points): 34 s on 32 vCPUs (Intel Xeon).", "HSE06 single point with band energies (12 atoms, 12 k-points, bands at 1 k-point): 12 s on 16 vCPUs (Intel Xeon).", "HSE06 single point (12 atoms, 60 k-points): 18 s on 32 vCPUs (Intel Xeon).", "HSE06+SOC single point with band energies (12 atoms, 12 k-points, bands at 1 k-point): 76 s on 16 vCPUs (Intel Xeon).", "Together these used 51 vCPU-minutes."]}}